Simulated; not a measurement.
{"formula": "Yb2MnSe4", "space_group": "Fd-3m", "property": "a calculation that gave no result", "of": {"calculation": "small strains"}, "method": {"name": "small strains, for the crystal as relaxed in r²SCAN+rVV10", "program": "The DFT code for the ground state"}, "notes": ["The remaining notes are on the crystal's structure and ground state.", "r²SCAN binds trivalent Yb too weakly, by about 0.6 eV for each Yb atom beyond its usual error, and divalent YbCl₂ by 0.4, in our tests against measurement. It also puts Yb's filled 4f levels too high, which narrows the gap of a compound of divalent Yb or closes it.", "r²SCAN+rVV10 can give a metal moments that are too large, or that the real one lacks, and can choose the wrong order."], "caution": "The crystal's structure or ground state is in some doubt; see the notes after the results.", "structure": {"origin_choice": 2, "cell": {"a": 11.393}, "sites": [["Yb", "16c", 0, 0, 0], ["Mn", "8b", 0.375, 0.375, 0.375], ["Se", "32e", 0.2475, 0.2475, 0.2475]], "relaxed_in": "r²SCAN+rVV10", "starting_structure": "a calculated one from the Materials Project"}, "ground_state": {"method": "r²SCAN+rVV10", "program": "dft", "energy_above_hull_meV_per_atom": 76, "magnetic_order": "ferrimagnetic"}, "notes_on_the_results": {"notes": ["A strained cell's electrons did not reach self-consistency.", "The remaining notes are on the crystal's structure and ground state.", "With an open 4f shell on Yb, the crystal may really have a gap: in our tests r²SCAN left none in NaYbS₂, to which HSE06 gave 2.2 eV.", "Spin–orbit coupling takes the ground state's density of states at the Fermi level from 0.58 to 0.74 per eV per atom. So large a change may come from a sharp peak, and is then unreliable."]}, "run_times": {"this_calculation": ["r²SCAN+rVV10 relaxation in a fixed cell for the elastic constants, with its SCF unconverged, 7 runs (14 atoms, 9×9×9 k-mesh, spin-polarised): 14 to 45 min each on 16 vCPUs (AMD EPYC), summing to 3.0 h."]}}